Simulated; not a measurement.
{"formula": "Zr2Pt2GaSb", "space_group": "I-42d", "property": "point defect", "of": {"defect": "Sn on Sb's site"}, "method": {"name": "HSE06 supercell at one k-point, with the atoms held where r²SCAN left them after a search in PBEsol, and corrected for its size", "program": "VASP 6.6.1, with our DFT code for the band gap and the permittivities, and pydefect 0.10.1 for the correction"}, "notes": ["Charges from +1 to −1 were calculated, in a supercell of 60 atoms whose images lie 11.8 Å apart. There, at one mean-value k-point, away from Γ, VASP relaxed eight defect structures with PBEsol, and then, with r²SCAN, the best at each charge that the defect held. A relaxation stops, often at its first step in the second functional, once it is predicted to gain under 4 meV more in the first or 8 meV in the second, and that gain is counted. One that runs out of steps may have up to 50 meV left. The size correction (after Kumagai and Oba) uses a static permittivity of 20.", "This method can miss carriers that trap themselves on low-spin Co in its oxides, so it may miss one on Pt here, and a shallow level may in truth be deep.", "Only the nearest neighbours are listed, so longer bonds may be left out.", "A shallow level's depth isn't the hybrid's own, since the model takes its mass and permittivity from the study in r²SCAN.", "The remaining notes are on the crystal's structure and ground state.", "In an intermetallic compound, boride, carbide or silicide of a transition metal, the gap in r²SCAN can be too wide as well as too narrow.", "With spin–orbit coupling a gap in r²SCAN is usually too narrow, so it needn't be nearer the real one than the gap without."], "caution": "Some of these results are doubtful; see the notes after them.", "values": {"host_band_gap_eV": 1.4, "stable_charges": [0, -1], "transition_levels": [{"charges": "0/-1", "above_valence_band_eV": 0.04, "below_conduction_band_eV": 1.36, "kind": "shallow acceptor"}]}, "structure": {"cell": {"a": 6.292, "c": 12.567}, "sites": [["Zr", "8c", 0, 0, 0.2446], ["Pt", "8d", 0.2443, 0.25, 0.125], ["Ga", "4a", 0, 0, 0], ["Sb", "4b", 0, 0, 0.5]], "relaxed_in": "r²SCAN", "starting_structure": "a calculated one from the Open Quantum Materials Database"}, "ground_state": {"method": "r²SCAN", "program": "our DFT code", "energy_above_hull_meV_per_atom": 0, "magnetic_order": "none"}, "notes_on_the_results": {"notes": ["VASP then ran HSE06 on two of the defect's structures and on the perfect cell, with the atoms held. Those are the states that were stable in r²SCAN or might become so, and the hybrid hasn't tested any other charge. The valence-band top is the perfect cell's highest level, moved by r²SCAN's step from its k-point to the true top, and the gap of 1.4 eV is HSE06's by our DFT code. These values leave out spin–orbit coupling, which narrows the ground state's gap by 0.13 eV.", "As the Fermi level rises through the gap, the defect's charge goes from 0 to −1. (0/−1) is shallow: no deeper state of its hole was found, and a hydrogen-like model with a calculated band mass of 1.2 free-electron masses binds it by roughly 0.04 eV. No positive state was found to be stable in the gap.", "Counting from the valence-band top, the study from r²SCAN's energies, in the same gap, has (0/−1) shallow, about 0.04 eV from the valence-band top by a hydrogen-like model.", "At a charge of −1, it has 4 Pt at 2.75 Å and 6 Zr at 3.13 to 3.19 Å, where Sb had 4 Pt at 2.74 Å and 6 Zr at 3.15 to 3.21 Å.", "In HSE06 some of the charge is in a band at a charge of 0, so that state is left out.", "These further numbers aren't settled. A state at a charge of 0 isn't counted, since some of the charge is in a band. If it is counted, then by HSE06's own states, at 0 and −1, (0/−1) lies 0.10 eV above the valence-band top. The energy of so spread a hole depends on the cell. At its one k-point, the perfect crystal's highest filled level lies 0.11 eV below the valence-band top, and the hole gains up to 0.11 eV by exchange with itself."], "on_the_method": {"known_error": "Only two deep acceptors' levels were checked, which were 0.06 and 0.13 eV deeper than measured."}}, "run_times": {"this_property": ["Our DFT code, r²SCAN single point (12 atoms, 36 k-points): 10 s on 4 vCPUs (AMD EPYC).", "Our DFT code, HSE06 single point with band energies (12 atoms, 75 k-points, bands at 2 k-points): 2.3 min on 16 vCPUs (AMD EPYC).", "Our DFT code, r²SCAN single point with band energies (12 atoms, 75 k-points, bands at 4 k-points): 13 s on 4 vCPUs (AMD EPYC).", "Our DFT code, r²SCAN DFPT Γ-point phonons, permittivity and Born charges with their ground state (12 atoms, 5×5×5 k-mesh, further k-points of its own for the field's response): 69 s on 16 vCPUs (AMD EPYC).", "pydefect, finite-size charge corrections, 8 runs: 2 to 3 s each on 4 vCPUs (AMD EPYC), summing to 19 s.", "Its runs, timed or not, include those on the perfect crystal, and the semilocal search for the defect's structures."]}}